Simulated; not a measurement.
{"formula": "SnNbTe2", "space_group": "P-6m2", "property": "relaxed structure and formation energy", "method": {"name": "r²SCAN+rVV10", "program": "dft"}, "notes": ["A learned potential took the relaxation's first steps, and DFT finished it. No distortion of lower symmetry was looked for, except any that an order of spins or orbitals brings, so the crystal may be unstable against one.", "The values with spin–orbit coupling rest on a further run, with no atom moved. All the others leave it out.", "The hull is built from a list of measured and predicted phases of these elements, in the same method. Most of those were relaxed by a learned potential and then loosely by DFT, which in a few left the potential's cell as it was.", "In our tests the cohesive energies of 22 transition metals missed by 0.4 eV per atom on average, and a compound carries its elements' errors in proportion.", "The states at the Fermi level are averaged over about 0.1 eV.", "The formation energy is relative to grey Sn, bcc Nb and trigonal Te."], "caution": "Some of these results are doubtful; see the notes after them.", "values": {"formation_energy_eV_per_atom": -0.338, "energy_above_hull_meV_per_atom": 115, "cohesive_energy_eV_per_atom": 4.15, "band_gap_eV": 0.0, "states_at_fermi_level_per_eV_per_atom": 0.58, "unenhanced_sommerfeld_coefficient_mJ_per_K2_per_mol_of_atoms": 1.36, "density_g_per_cm3": 6.88, "volume_Å3_per_atom": 28.15, "magnetic_order": "none", "formation_energy_with_spin_orbit_eV_per_atom": -0.332, "band_gap_with_spin_orbit_eV": 0.0, "states_at_fermi_level_with_spin_orbit_per_eV_per_atom": 0.52, "dimensions_of_bonding": 3, "is_polar": false, "nearest_neighbours_Å": {"Nb–Te": 2.77, "Sn–Te": 3.13}, "neighbours": {"Sn": "2 Te at 3.13 Å (180° apart) and 6 Sn at 3.62 Å", "Nb": "6 Te at 2.77 Å [NbTe₆ trigonal prism]", "Te": "3 Nb at 2.77 Å and 1 Sn at 3.13 Å"}, "shortest_distances_of_other_pairs_Å": {"Nb–Nb": 3.62}, "lowest_mixture_of_other_formulas": [{"formula": "SnNb2Te4", "space_group": "P2_1/c", "share_of_atoms": 0.875, "formation_energy_eV_per_atom": -0.518, "structure_is_by_analogy": true}, {"formula": "Sn", "share_of_atoms": 0.125}], "energy_above_that_mixture_meV_per_atom": 115}, "structure": {"cell": {"a": 3.623, "c": 9.904}, "sites": [["Sn", "1a", 0, 0, 0], ["Nb", "1d", "1/3", "2/3", 0.5], ["Te", "2g", 0, 0, 0.3162]], "relaxed_in": "r²SCAN+rVV10", "before_relaxation": {"source": "a calculated one from the Alexandria database", "space_group": "P-6m2", "cell": {"a": 3.647, "c": 10.019}, "sites": [["Sn", "1a", 0, 0, 0], ["Nb", "1d", "1/3", "2/3", 0.5], ["Te", "2g", 0, 0, 0.3169]]}}, "notes_on_the_results": {"notes": ["Through its 6 Te, Nb shares edges with 6 Nb. That count leaves out Sn.", "Another structure of this formula, one built by analogy with a form of SnNbS₂, in space group P6_3/mmc, lies 1 meV per atom below the crystal, which counts as a tie, and has nearly the same volume.", "No lower state came from starting with parallel or opposed spins. The first, coarse run had moments, which died in the relaxation."], "on_the_method": {"known_error": "On compounds with a large volume per atom in our tests, it missed measured formation enthalpies by 0.06 eV per atom and volumes by 1.7% on average. Its competing phases and elements may have used any of our builds. Put on one zero, their energies agreed within 0.13 meV per atom in nine of ten, but about one magnetic run in fifty ended in another state."}}, "run_times": {"relaxation_and_ground_state": ["The learned potential PET-MAD, first guess at the structure, which DFT may not use (4 atoms): 12 s on 4 vCPUs (AMD EPYC).", "r²SCAN+rVV10 single point, 6 runs: from 6 s (4 atoms, 400 k-points, light settings) to 14 s (8 atoms, 200 k-points, spin-polarised, light settings) on 4 vCPUs (AMD EPYC), summing to 65 s.", "r²SCAN+rVV10 single point, 2 runs (8 atoms, 200 k-points, spin-polarised, light settings): 8 s each on 16 vCPUs (AMD EPYC).", "r²SCAN+rVV10 relaxation, 3 runs (4 atoms): from 11 s (400 k-points, spin-polarised, 6 steps) to 13 s (2,268 k-points, 5 steps) on 16 vCPUs (AMD EPYC), summing to 37 s.", "r²SCAN+rVV10 single point with band energies (4 atoms, 484 k-points, bands at 162 k-points): 12 s on 4 vCPUs (AMD EPYC).", "r²SCAN+rVV10 single point with density of states (4 atoms, 1,536 k-points): 21 s on 4 vCPUs (AMD EPYC).", "r²SCAN+rVV10+SOC single point with density of states (4 atoms, 1,536 k-points): 21 s on 16 vCPUs (AMD EPYC).", "Together these used 27 vCPU-minutes."]}}